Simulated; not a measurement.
{"formula": "SbSeI", "space_group": "Pnma", "property": "the optical frequencies, with the atoms that move in each", "method": {"name": "lattice dynamics at Γ, starting from the crystal as relaxed in BLYP", "program": "our DFT code", "run_in": "BLYP", "as_run": ["Our DFT code calculated the vibrations at Γ by perturbation theory in BLYP, for the relaxed crystal."], "in_general": "The harmonic frequencies at the zone centre of the primitive cell are calculated in the ground state's own method and magnetic order, for a metal or an insulator. They leave out the longitudinal shift, anharmonicity and the rest of the zone, so they can't show that a crystal is stable. Against 15 or more crystals' measurements, r²SCAN's and HSE06's highest frequency was typically 2 or 3% off, more if soft. Our DFT code gives the force constants, or VASP the forces on displaced atoms, from which our own scripts take them. The scripts impose the crystal's symmetry and the acoustic sum rule, and find the modes."}, "notes": ["Our DFT code calculated the vibrations at Γ by perturbation theory in BLYP, for the relaxed crystal."], "caution": "Some of these results are doubtful; see the notes after them.", "values": {"lowest_optical_vibration_at_Γ_in_cm⁻¹": -19, "highest_vibration_at_Γ_without_the_longitudinal_shift_in_cm⁻¹": 213}, "structure": {"cell": {"a": 11.062, "b": 4.358, "c": 13.373}, "sites": [["Sb", "4c", 0.0348, 0.25, 0.1225], ["Se", "4c", 0.3542, 0.25, 0.5071], ["I", "4c", 0.0995, 0.25, 0.7437]], "relaxed_in": "BLYP", "starting_structure": "a measured one from the Crystallography Open Database"}, "notes_on_the_results": {"notes": ["Optical vibrations at Γ in cm⁻¹, each with the element that has the largest share of its kinetic energy: 19i (59% Sb), 7i (94% Sb), 6i (77% I), 8 (40% Sb), 8 (78% I), 10 (43% I), 12 (74% I), 13 (79% Sb), 22 (82% Sb), 37 (67% I), 37 (58% I), 46 (61% I), 47 (58% I), 51 (77% I), 52 (74% I), 77 (45% Sb), 80 (46% Sb), 98 (73% Se), 98 (73% Se), 100 (57% I), 101 (58% I), 107 (88% Se), 107 (89% Se), 113 (55% Se), 113 (60% Se), 143 (59% Sb), 151 (64% Sb), 157 (50% Sb), 157 (51% Sb), 197 (65% Se), 198 (66% Se), 210 (58% Se), 213 (58% Se). In a polar crystal these are the transverse frequencies.", "The lowest frequency is too near zero to tell whether the crystal would distort, since for such a vibration a real one under 20 cm⁻¹ can't be told from an imaginary one.", "With an imaginary vibration, no element's frequency in step with its copies is given, nor the root mean square of all."], "on_the_method": {"caveats": ["The lowest frequency is too near zero to tell whether the crystal would distort, since for such a vibration a real one under 20 cm⁻¹ can't be told from an imaginary one.", "Its layers, chains or molecules are all but unbound in this functional, so its volume probably depends on where the relaxation stopped."]}}, "run_times": {"this_calculation": ["Our DFT code, BLYP DFPT Γ-point phonons with their ground state, 2 runs (12 atoms): 3.8 min (40 k-points) and 3.9 min (144 k-points) on 16 vCPUs (AMD EPYC)."]}}